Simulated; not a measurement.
{"formula": "NiCoGaO4", "space_group": "P4_122", "property": "band gap and magnetic moments under pressure", "method": {"name": "r²SCAN+U (U = 2.4 eV on Ni and 2.3 eV on Co), from cells of slightly less and more volume with the shape and atoms relaxed, at 0 K", "program": "dft", "known_error": "In our tests of r²SCAN on nine mostly stiff crystals without moments, the gap's dE/d ln V was on average 1.0 eV from the measured one and its dE/dP 7 meV per GPa, though a soft crystal's error per GPa can be many times that, and those tests say nothing of a magnet's slopes."}, "notes": ["The remaining notes are on the crystal's structure and ground state.", "In our tests on oxides of divalent Mn or Ni, the gap in r²SCAN with a U was mostly too narrow, by up to 1.8 eV.", "r²SCAN+U can choose the wrong magnetic order, or give one to a crystal that really has none."], "structure": {"cell": {"a": 5.779, "c": 8.102}, "sites": [["Ni", "4a", 0, 0.2489, 0], ["Co", "4b", 0.5, 0.2518, 0], ["Ga", "4c", 0.2533, 0.2533, 0.375], ["O", "8d", 0.0173, 0.264, 0.748], ["O", "8d", 0.2631, 0.486, 0.9868]], "relaxed_in": "r²SCAN+U (U = 2.4 eV on Ni and 2.3 eV on Co)", "starting_structure": "a guess, made by putting other elements into another crystal's structure, and relaxing or resizing it with learned potentials"}, "values": {"gap_slope_with_pressure_meV_per_GPa": 7.7, "gap_slope_with_log_volume_eV": -1.61, "least_direct_gap_slope_with_log_volume_eV": -1.78, "log_moment_slope_with_log_volume": 2.97, "hydrostatic_bulk_modulus_GPa": 209}, "ground_state": {"method": "r²SCAN+U", "program": "dft", "energy_above_hull_meV_per_atom": 0, "band_gap_eV": 2.16, "magnetic_order": "antiferromagnetic"}, "notes_on_the_results": {"notes": ["With 2% less and more volume (steps of 0.02 in ln V), and the shape and atoms relaxed, in the same magnetic order, the pressure changes by +4.36 and −4.02 GPa, which is a bulk modulus of 209 GPa. Each 1% of volume changes a by 0.32% and c by 0.37%.", "The r²SCAN+U gap changes by +35 meV when squeezed and by −30 meV when stretched, so dE/d ln V is −1.61 eV and dE/dP is 7.7 meV per GPa.", "The least direct gap changes by +37 meV when squeezed and by −34 meV when stretched, so its dE/d ln V is −1.78 eV and its dE/dP is 8.5 meV per GPa.", "The integral of the spin density's size, which is 0.36 μB per atom, changes by −7.05% when squeezed and by +4.83% when stretched, so d ln m/d ln V is 2.97."]}, "run_times": {"this_property": ["r²SCAN+U relaxation in a fixed cell, 6 runs (56 atoms, 96 k-points, spin-polarised): from 2.7 min (3 steps) to 15 min (5 steps) on 16 vCPUs, summing to 43 min.", "r²SCAN+U single point with band energies, 3 runs (56 atoms, 96 k-points, spin-polarised): from 4.3 min (bands at 28 k-points) to 6.5 min (bands at 42 k-points) on 16 vCPUs (Intel Xeon), summing to 17 min.", "Together these used 16 vCPU-hours."]}}